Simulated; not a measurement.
{"series": "The residual resistivity of Al3Zr (D023) with Al on sites of Zr", "what_changes": "their number", "about": "These values are gathered from the members' own records, and the series may have further members that aren't given here. A pair of members is compared in the methods that have both. The methods disagree on it if two put it in opposite orders, each by more than any stated margin, and it's otherwise too close to tell if one is within that margin. Signs are counted likewise. A percentage is null where the mean size is within the margin. Agreement between methods doesn't show that they're right.", "quantities": [{"quantity": "the residual resistivity, in µΩ·cm", "methods_and_checks": ["The Kubo–Greenwood formula on plane-wave DFT in VASP, with our own extrapolation from an added scattering rate η to none, in three random supercells of about 200 sites, with their atoms at rest after relaxations by a learned potential and then PBEsol. The cells' scatter leaves a value unsure by several per cent or more, in all the methods alike, so close members' order is unsure. We didn't calculate whether a crystal would hold so much disorder. We compared about 680 of our results with about 3 defects for each 100 sites, in PBEsol, with the dilute limit by another method and program, which they needn't match exactly. In hosts with ample carriers, about 530 defects with no spin gave a median of 0.99 times that limit, with four fifths between 0.78 and 1.22 times, and all between 0.3 and 2.5. Another 70 weak scatterers, whose limit is under 5 µΩ·cm, gave 0.8 to 2.3 times, and 34 that were run with spin 0.2 to 1.9. In semimetals and other hosts with few carriers, 46 gave 0.1 to 3.3 times. That leaves out the cases that we call unresolved and ten whose guests lay in another place, and no larger amount was compared. The functionals share these errors, so their spread is no bound on them. This method narrowly passed its lab check on crystals. r²SCAN (or PBEsol, for three with moments) was off by a factor of 1.32 on average, where our limit for passing is 1.35, against the measured residual resistivities of 21 crystals with 2 to 26% of vacancies or solutes. It gave 0.6 to 1.3 times the measured value, but 3.5 times for one nitride whose perfect crystal is unstable. It put in the right order all ten pairs that differ only in amount, and whose measured values differ by over 20%. None had interstitials or exchanged atoms, and none was of NiAl, TiN, Ru, Mo, Rh or Ir."], "members": [{"member": "2.9 for each 100 of all its sites, which is 12% of its Zr sites", "r²SCAN": 93.4, "PBEsol": 94.3, "LDA": 95.2}, {"member": "5.8 for each 100 of all its sites, which is 23% of its Zr sites", "r²SCAN": 103.0, "PBEsol": 104.0, "LDA": 105.0}, {"member": "12.0 for each 100 of all its sites, which is 48% of its Zr sites", "r²SCAN": 76.3, "PBEsol": 75.9, "LDA": 76.4}], "agreement": {"margin": 2.0, "all methods": {"on_each_member's_sign": {"agree": 3, "disagree": 0}, "on_each_pair's_order": {"agree": 3, "disagree": 0}}, "PBEsol against r²SCAN": {"on_each_member's_sign": {"agree": 3, "disagree": 0}, "on_each_pair's_order": {"agree": 3, "disagree": 0}, "mean_difference": 0.5, "mean_absolute_difference_as_percent_of_the_mean_size": 0.8, "mean_absolute_difference_in_changes_between_members_as_percent_of_their_mean_size": 5.2}, "LDA against r²SCAN": {"on_each_member's_sign": {"agree": 3, "disagree": 0}, "on_each_pair's_order": {"agree": 3, "disagree": 0}, "mean_difference": 1.3, "mean_absolute_difference_as_percent_of_the_mean_size": 1.4, "mean_absolute_difference_in_changes_between_members_as_percent_of_their_mean_size": 7.1}}}]}